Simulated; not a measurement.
{"material": "amorphous Ca₀.₉Hf₀.₁O₁.₁ on 4H-SiC", "family": "amorphous insulators on GaN and silicon carbide", "design": {"channel": "4H-SiC", "host": "Ca", "guest": "Hf", "share": 0.1, "nitrogen": 0}, "what": "one cell of amorphous Ca₀.₉Hf₀.₁O₁.₁", "formula": "Ca47Hf5O57", "method": "Quenched from the melt with the learned potential PET-MAD, which also gave the vibrations, and relaxed with its cell in r²SCAN (our DFT code). The gap with vibrations is from one snapshot, so its difference from the gap at rest is noisy. A gap is at Γ. It passes over one filled level for every 20 anions, and up to as many empty ones that are spread over fewer than ten atoms. Our DFT code is version 0.2.0, and VASP is version 6.6.1, in our patched build r10. PET-MAD gives forces in two ways, as the gradient of its energy and by a quicker direct prediction, which needn't agree with it. This cell was quenched with the gradient, and the glasses in the method's own check against measurements with the direct forces. The optical permittivity is from r²SCAN in VASP.", "check_against_measurements": {"summary": "Barriers for holes were compared with 18 photoemission values from three groups, mostly of simple oxides on GaN. A change of insulator within one group's values was 0.63 eV off, against 1.03 eV for predicting no change, but among the metal oxides alone it was hardly better than predicting no change. Barriers for electrons failed the same check (1.6 eV off, no better than no change), and oxynitrides, the interface's own dipole and the other properties are unchecked.", "properties": {"barrier for holes": {"bar": "missed, with an error in a change of 0.63 eV, where 0.5 was allowed and predicting no change gives 1.03", "least_change_taken_as_resolved": "0.65 eV"}}, "failed": {"barrier for electrons": "an error in a change of 1.63 eV, against a bar of 0.50 and 1.60 for predicting no change"}}, "known_limit": "Against 12 measured cases on GaN and SiC, ten of this method's conduction edges were within about 0.8 eV, as often high as low. MgO's was about 3 eV too low, and that of an oxide of Al and Ti 1.5 eV too high. So a change in the barrier for electrons between insulators was no better than predicting none.", "caveats": ["By our own rule, a cell is partly crystallised if its cations' strongest Bragg peak is over half a perfect crystal's. Glassy ones have 0.15 to 0.4 of it, and some lie between.", "The hybrid's gaps of these glasses can miss those of real films by about 2 eV either way. Silica's is 9.9 eV against a measured 8.9 (Afanas'ev and Stesmans, 2000), and MgO's barriers on GaN are 2.3 eV for holes and 0.1 for electrons, against a measured 1.2 and 2.8 (Supardan and colleagues, 2019)."], "quench_ps": 13.8, "partly_crystallised": false, "density_g_cm3": 3.658, "optical_permittivity_zz": 3.415, "gap_ev": {"r2scan": 3.637, "hse06": 4.557, "dielectric_dependent_pbe0": 5.657, "dielectric_dependent_pbe0_with_vibrations": 5.552}, "cations": {"Ca": {"anions_around": 5.255, "median_bond_angstrom": 2.35}, "Hf": {"anions_around": 5.2, "median_bond_angstrom": 2.045}}, "largest_force_left_ev_angstrom": 0.037, "structure_from_learned_potential": {"lattice_angstrom": [[11.885, 0.0, 0.0], [0.0, 11.885, 0.0], [0.0, 0.0, 11.885]], "sites_fractional": [["Ca", 0.0867, 0.45, 0.2733], ["Ca", 0.7418, 0.3384, 0.6694], ["Ca", 0.2091, 0.2759, 0.6693], ["O", 0.1291, 0.1286, 0.5686], ["O", 0.4157, 0.5033, 0.7808], ["Hf", 0.2403, 0.0055, 0.6142], ["Ca", 0.6412, 0.3365, 0.0463], ["O", 0.5643, 0.2811, 0.7223], ["O", 0.3168, 0.3436, 0.5344], ["Ca", 0.7001, 0.6087, 0.6408], ["O", 0.0428, 0.3662, 0.6591], ["O", 0.2561, 0.6548, 0.9266], ["Ca", 0.1328, 0.7488, 0.7917], ["O", 0.6272, 0.3542, 0.2415], ["Ca", 0.4145, 0.9704, 0.8201], ["Ca", 0.503, 0.6752, 0.4123], ["O", 0.8425, 0.2327, 0.5574], ["Hf", 0.8571, 0.8113, 0.5587], ["Ca", 0.3844, 0.699, 0.7223], ["Ca", 0.9646, 0.1555, 0.6772], ["Ca", 0.2496, 0.5156, 0.488], ["O", 0.845, 0.6435, 0.5292], ["O", 0.1266, 0.0066, 0.2882], ["O", 0.1047, 0.1761, 0.0538], ["O", 0.3199, 0.1189, 0.727], ["O", 0.0664, 0.5472, 0.4328], ["O", 0.6629, 0.45, 0.5344], ["Ca", 0.6976, 0.6473, 0.1241], ["O", 0.5732, 0.0014, 0.714], ["Ca", 0.0773, 0.6332, 0.0232], ["O", 0.2989, 0.6841, 0.3814], ["O", 0.7552, 0.4882, 0.0349], ["O", 0.7471, 0.7932, 0.689], ["O", 0.3539, 0.1963, 0.2403], ["Ca", 0.677, 0.1316, 0.8162], ["Ca", 0.2998, 0.8913, 0.3649], ["Ca", 0.4838, 0.1508, 0.611], ["O", 0.0429, 0.053, 0.819], ["O", 0.5895, 0.1607, 0.9748], ["O", 0.9084, 0.7141, 0.1533], ["O", 0.987, 0.787, 0.9308], ["Ca", 0.8471, 0.5895, 0.8974], ["O", 0.4885, 0.8649, 0.3944], ["Ca", 0.4329, 0.3245, 0.8582], ["Ca", 0.9281, 0.9067, 0.7831], ["O", 0.4592, 0.4009, 0.0317], ["O", 0.2113, 0.6197, 0.6456], ["O", 0.8589, 0.0756, 0.3515], ["O", 0.6784, 0.6229, 0.3157], ["Ca", 0.1158, 0.7287, 0.5073], ["Ca", 0.7595, 0.0721, 0.5173], ["O", 0.9993, 0.7652, 0.6583], ["Ca", 0.4774, 0.0659, 0.3543], ["Ca", 0.8673, 0.3936, 0.1459], ["Ca", 0.0453, 0.8458, 0.2239], ["O", 0.8225, 0.2113, 0.1217], ["O", 0.2783, 0.8758, 0.7236], ["Ca", 0.2193, 0.5067, 0.8028], ["Ca", 0.7225, 0.0523, 0.0779], ["O", 0.5984, 0.1517, 0.4592], ["Ca", 0.2325, 0.0676, 0.1527], ["O", 0.0392, 0.4533, 0.09], ["O", 0.6006, 0.055, 0.2145], ["Ca", 0.937, 0.117, 0.9629], ["Ca", 0.5784, 0.868, 0.5692], ["O", 0.2645, 0.4786, 0.2137], ["O", 0.4439, 0.6837, 0.1437], ["O", 0.4866, 0.4873, 0.3854], ["Ca", 0.6507, 0.8422, 0.8436], ["Ca", 0.1984, 0.1241, 0.8875], ["O", 0.0738, 0.2777, 0.3341], ["O", 0.8398, 0.4386, 0.3331], ["Ca", 0.887, 0.6292, 0.3508], ["O", 0.8477, 0.2267, 0.8219], ["O", 0.7433, 0.7263, 0.954], ["Hf", 0.8561, 0.832, 0.0335], ["Ca", 0.4831, 0.4341, 0.5967], ["Ca", 0.1905, 0.3461, 0.0543], ["Ca", 0.9828, 0.5619, 0.6464], ["Ca", 0.5374, 0.8596, 0.2128], ["Ca", 0.235, 0.205, 0.4049], ["Ca", 0.4335, 0.3754, 0.2325], ["O", 0.9219, 0.9644, 0.1248], ["O", 0.3494, 0.0518, 0.496], ["O", 0.173, 0.8997, 0.5037], ["Ca", 0.9564, 0.3466, 0.4714], ["Ca", 0.0216, 0.0069, 0.4502], ["O", 0.3711, 0.9377, 0.1895], ["O", 0.9031, 0.9786, 0.6069], ["Ca", 0.3301, 0.8259, 0.0239], ["O", 0.4684, 0.7897, 0.8842], ["O", 0.823, 0.4942, 0.7415], ["O", 0.7939, 0.9659, 0.9172], ["Hf", 0.6635, 0.465, 0.3668], ["Ca", 0.4393, 0.5875, 0.9578], ["Ca", 0.9841, 0.1385, 0.2214], ["O", 0.5228, 0.6811, 0.5966], ["O", 0.0372, 0.5589, 0.844], ["Hf", 0.3031, 0.6399, 0.2224], ["Ca", 0.7117, 0.1923, 0.3014], ["O", 0.9556, 0.8158, 0.3985], ["O", 0.7314, 0.882, 0.4671], ["Ca", 0.9653, 0.3798, 0.8289], ["Ca", 0.8018, 0.9057, 0.2971], ["Ca", 0.4593, 0.104, 0.0946], ["O", 0.2287, 0.3221, 0.8665], ["O", 0.3245, 0.021, 0.9793], ["O", 0.1874, 0.7353, 0.1563], ["O", 0.7101, 0.8511, 0.138]]}, "structure_after_r2scan": {"lattice_angstrom": [[11.88, 0.035, 0.035], [0.035, 11.829, 0.07], [0.035, 0.07, 11.912]], "sites_fractional": [["Ca", 0.0865, 0.4505, 0.273], ["Ca", 0.742, 0.3397, 0.67], ["Ca", 0.2081, 0.2745, 0.6699], ["O", 0.1287, 0.129, 0.5675], ["O", 0.417, 0.5029, 0.7817], ["Hf", 0.2399, 0.0052, 0.6137], ["Ca", 0.6422, 0.3364, 0.0463], ["O", 0.5638, 0.2818, 0.7206], ["O", 0.3179, 0.3424, 0.5363], ["Ca", 0.7002, 0.6091, 0.6406], ["O", 0.0406, 0.3638, 0.6599], ["O", 0.2572, 0.6535, 0.9251], ["Ca", 0.1324, 0.7466, 0.7904], ["O", 0.6267, 0.3566, 0.24], ["Ca", 0.4136, 0.9698, 0.8183], ["Ca", 0.5017, 0.6758, 0.4139], ["O", 0.8413, 0.2335, 0.5576], ["Hf", 0.8575, 0.8117, 0.5593], ["Ca", 0.384, 0.698, 0.7235], ["Ca", 0.9641, 0.1564, 0.6763], ["Ca", 0.2493, 0.5146, 0.4884], ["O", 0.846, 0.6435, 0.5307], ["O", 0.1259, 0.0052, 0.2876], ["O", 0.1044, 0.1743, 0.0535], ["O", 0.3186, 0.1179, 0.7257], ["O", 0.0651, 0.5452, 0.4337], ["O", 0.6627, 0.4517, 0.5342], ["Ca", 0.6973, 0.648, 0.1239], ["O", 0.5731, 0.0022, 0.7131], ["Ca", 0.0783, 0.6321, 0.0229], ["O", 0.2983, 0.6851, 0.3812], ["O", 0.7551, 0.4891, 0.0326], ["O", 0.7463, 0.7927, 0.6891], ["O", 0.3523, 0.1965, 0.2391], ["Ca", 0.6764, 0.1316, 0.8157], ["Ca", 0.3003, 0.8917, 0.3663], ["Ca", 0.4828, 0.1524, 0.6099], ["O", 0.0435, 0.0534, 0.8181], ["O", 0.5897, 0.1607, 0.9742], ["O", 0.9093, 0.713, 0.154], ["O", 0.9878, 0.7873, 0.9305], ["Ca", 0.8476, 0.5914, 0.8961], ["O", 0.4888, 0.8658, 0.3954], ["Ca", 0.4341, 0.3234, 0.8586], ["Ca", 0.9279, 0.9071, 0.7826], ["O", 0.4592, 0.3998, 0.0318], ["O", 0.2114, 0.6178, 0.6454], ["O", 0.8587, 0.0767, 0.3512], ["O", 0.6769, 0.6247, 0.3165], ["Ca", 0.1155, 0.7279, 0.507], ["Ca", 0.7596, 0.0732, 0.5173], ["O", 0.9992, 0.7642, 0.6584], ["Ca", 0.4775, 0.0678, 0.3538], ["Ca", 0.8671, 0.3952, 0.1455], ["Ca", 0.0452, 0.8453, 0.2234], ["O", 0.8216, 0.2128, 0.1207], ["O", 0.2789, 0.8745, 0.7239], ["Ca", 0.2201, 0.5052, 0.8042], ["Ca", 0.7226, 0.053, 0.0779], ["O", 0.598, 0.1519, 0.4581], ["Ca", 0.2328, 0.0663, 0.1533], ["O", 0.0399, 0.4516, 0.0903], ["O", 0.6016, 0.0569, 0.2152], ["Ca", 0.937, 0.1156, 0.9627], ["Ca", 0.5786, 0.8684, 0.5693], ["O", 0.2646, 0.4789, 0.2155], ["O", 0.4443, 0.6833, 0.1444], ["O", 0.4852, 0.4875, 0.3849], ["Ca", 0.6515, 0.843, 0.8432], ["Ca", 0.1984, 0.1228, 0.8878], ["O", 0.0732, 0.277, 0.334], ["O", 0.8379, 0.4377, 0.3328], ["Ca", 0.8858, 0.6289, 0.3529], ["O", 0.8466, 0.2265, 0.8216], ["O", 0.7448, 0.728, 0.955], ["Hf", 0.8569, 0.8323, 0.0338], ["Ca", 0.4833, 0.4345, 0.5989], ["Ca", 0.1911, 0.3434, 0.0551], ["Ca", 0.9835, 0.5605, 0.6475], ["Ca", 0.5391, 0.8603, 0.215], ["Ca", 0.2351, 0.2062, 0.4052], ["Ca", 0.4332, 0.3754, 0.2315], ["O", 0.9214, 0.9655, 0.1241], ["O", 0.3488, 0.0523, 0.4951], ["O", 0.1734, 0.8991, 0.5049], ["Ca", 0.9559, 0.3477, 0.471], ["Ca", 0.0223, 0.0073, 0.4499], ["O", 0.3729, 0.938, 0.1897], ["O", 0.9035, 0.9793, 0.6065], ["Ca", 0.3322, 0.8252, 0.0241], ["O", 0.4698, 0.7891, 0.8843], ["O", 0.8224, 0.4949, 0.7423], ["O", 0.7943, 0.9669, 0.9166], ["Hf", 0.6611, 0.4656, 0.3667], ["Ca", 0.4393, 0.586, 0.9576], ["Ca", 0.9838, 0.1388, 0.22], ["O", 0.5221, 0.6812, 0.5973], ["O", 0.0379, 0.5583, 0.8437], ["Hf", 0.304, 0.6397, 0.2234], ["Ca", 0.7121, 0.1943, 0.3004], ["O", 0.956, 0.8165, 0.3988], ["O", 0.7322, 0.8833, 0.4678], ["Ca", 0.9636, 0.3789, 0.8299], ["Ca", 0.8011, 0.9075, 0.2977], ["Ca", 0.4587, 0.1037, 0.0941], ["O", 0.2306, 0.3202, 0.8669], ["O", 0.3259, 0.0204, 0.9787], ["O", 0.1884, 0.7345, 0.1554], ["O", 0.7105, 0.8518, 0.1377]]}, "run_times": ["r²SCAN and HSE06 on the channel's crystal in our DFT code (8 atoms): 8 s on 16 vCPUs (Intel Xeon).", "melt and quench of the insulator on the channel with PET-MAD, 10 runs (283 atoms): 723 to 1,580 s each on 16 vCPUs (AMD EPYC, Intel Xeon).", "r²SCAN relaxation of the stack in our DFT code, 10 runs (379 atoms): 249 to 815 s each on 16 vCPUs (AMD EPYC, Intel Xeon).", "melt, quench and vibrations of the glass with PET-MAD, on its energy's gradient, 6 runs (109 atoms): 3,673 to 3,803 s each on 4 vCPUs (AMD EPYC).", "r²SCAN relaxation of the glass in our DFT code, 6 runs (109 atoms): 80 to 2,000 s each on 16 vCPUs (AMD EPYC, Intel Xeon).", "levels of the glass in our DFT code, once with HSE06 and twice with dielectric-dependent PBE0, 6 runs (109 atoms): 350 to 1,003 s each on 16 vCPUs (AMD EPYC, Intel Xeon)."]}